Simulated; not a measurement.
{"formula": "Rb2NbCl6", "space_group": "Fm-3m", "property": "magnetic ordering temperature, exchange couplings and magnons", "method": {"name": "r²SCAN+rVV10 fit to collinear orders' energies, with a classical Monte Carlo", "program": "The DFT code and UppASD 6.0.2", "known_error": "On insulators in our tests, it came within a quarter of the measured ordering temperature for 8 of 17, and was mostly too high."}, "notes": ["Those differ slightly, which adds to the error of any difference between the runs, and can by itself fail a check.", "The couplings are from the energies of collinear orders, with the relaxed crystal held. 8 runs were made, in cells of up to 36 atoms. The k-meshes have 16 to 36 points. The order's distortion, which is averaged out of the structure, is left out of these runs too. It lowers the calculated order, so the model can understate that order's stability and its ordering temperature.", "The Curie–Weiss temperature is much rougher than an ordering temperature, and can have the wrong sign where couplings compete.", "With the same couplings, quantum spins S would have mean-field and Curie–Weiss temperatures (S + 1)/S times as large as these classical ones.", "The remaining notes are on the crystal's structure and ground state.", "Without a U, the gap in r²SCAN+rVV10 of a compound with moments on an open d shell can be several times too narrow.", "r²SCAN+rVV10 can choose the wrong magnetic order, or give one to a crystal that really has none."], "caution": "Some of these results are doubtful; see the notes after them.", "values": {"curie_temperature_K": null}, "structure": {"cell": {"a": 9.951}, "sites": [["Rb", "8c", 0.25, 0.25, 0.25], ["Nb", "4a", 0, 0, 0], ["Cl", "24e", 0.2431, 0, 0]], "relaxed_in": "r²SCAN+rVV10", "starting_structure": "a calculated one from the Materials Project"}, "ground_state": {"method": "r²SCAN+rVV10", "program": "dft", "energy_above_hull_meV_per_atom": 0, "magnetic_order": "ferromagnetic"}, "notes_on_the_results": {"notes": ["The fit is too poor for any of the figures below to be given as a value. Such a misfit comes from couplings of more than two spins, from orbitals that are filled differently in different orders, or from longer couplings than could be fitted.", "They are fitted to E = −Σ J e·e over pairs of unit vectors, so a positive J favours parallel spins. There is 1 coupling, out to 7.0 Å, which takes in those of longer bonds. The fit misses the energies by 8.7 meV per spin, where those energies span 21 meV per spin. The spins are Nb 1.0 μB, by the orders' net moments.", "The chief couplings in meV, each with the first atom's number of such neighbours: Nb–Nb +0.41 (12 at 7.04 Å).", "All of one atom's couplings add up to: Nb +4.92 meV.", "In the model this order is stable against every small turn, so no spiral, canting or other order lies lower.", "In a classical Monte Carlo (UppASD) it orders at 15 K, against 19 K in mean field. The Curie–Weiss temperature is +19 K for these classical spins.", "Magnons, by UppASD's linear spin-wave theory without anisotropy: their band is 13 meV wide, and the stiffness D of ħω = Dq² is 81 meV Å². That is an exchange stiffness A of 0.13 pJ/m.", "The remaining notes are on the crystal's structure and ground state.", "A distortion to a lower symmetry strains the crystal by up to 1.0% and shifts atoms by up to 0.01 Å, which is averaged out in the structure that is given."]}, "run_times": {"this_property": ["r²SCAN+rVV10 single point, 2 runs (18 atoms, 36 k-points, spin-polarised): 19 to 27 s each on 4 vCPUs (AMD EPYC).", "r²SCAN+rVV10 single point, 2 runs (36 atoms, 16 k-points, spin-polarised): 17 to 32 s each on 16 vCPUs (AMD EPYC).", "r²SCAN+rVV10 single point, 2 runs (18 atoms, 32 k-points, spin-polarised): 51 to 61 s each on 4 vCPUs (AMD EPYC).", "r²SCAN+rVV10 single point, 2 runs (36 atoms, 16 k-points, spin-polarised): 39 to 45 s each on 16 vCPUs (AMD EPYC).", "UppASD, classical Heisenberg Monte Carlo temperature scan with the model's ground state and spin waves (1 spin and 6 couplings per cell, supercells of some thousands of spins): 21 s on 16 vCPUs (AMD EPYC).", "Together these used 52 vCPU-minutes."]}}